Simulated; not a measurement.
{"formula": "In6GaSn2", "space_group": "P-3m1", "property": "relaxed structure and formation energy", "method": {"name": "r²SCAN", "program": "dft", "known_error": "On alloys and other crystals with few anions or none in our tests, it missed measured formation enthalpies by 0.05 eV per atom and volumes by 1.5% on average. Its competing phases and elements may have used any of our builds. Put on one zero, their energies agreed within 0.13 meV per atom in nine of ten, but about one magnetic run in fifty ended in another state."}, "notes": ["The hull is built from a list of measured and predicted phases of these elements, in the same method. Most of those were relaxed by a learned potential and then loosely by DFT, which in a few left the potential's cell as it was.", "The states at the Fermi level are averaged over about 0.1 eV.", "The formation energy is relative to tetragonal In, α-Ga and grey Sn.", "Our list of phases has no other structure of this formula, so none was compared.", "r²SCAN puts grey tin, the reference for Sn, about 0.1 eV per atom too far below white tin, the metal (against the real difference in Mehl et al., arXiv:2010.07168). So a metal's formation energy can be about 0.1 eV too high for each Sn atom, as our fit to measured intermetallics also finds, with a wide scatter. That changes its energy above the hull only where elemental Sn is a competing phase."], "structure": {"cell": {"a": 6.847, "c": 5.852}, "sites": [["In", "6i", 0.182, 0.818, 0.2947], ["Ga", "1a", 0, 0, 0], ["Sn", "2d", "1/3", "2/3", 0.7728]], "relaxed_in": "r²SCAN", "before_relaxation": {"source": "a calculated one from the Alexandria database", "space_group": "P-3m1", "cell": {"a": 7.305, "c": 5.362}, "sites": [["In", "6i", 0.184, 0.816, 0.2862], ["Ga", "1a", 0, 0, 0], ["Sn", "2d", "1/3", "2/3", 0.7794]]}}, "values": {"formation_energy_eV_per_atom": 0.112, "energy_above_hull_meV_per_atom": 125, "cohesive_energy_eV_per_atom": 2.53, "band_gap_eV": 0.0, "states_at_fermi_level_per_eV_per_atom": 0.56, "unenhanced_sommerfeld_coefficient_mJ_per_K2_per_mol_of_atoms": 1.32, "density_g_per_cm3": 6.96, "volume_Å3_per_atom": 26.4, "magnetic_order": "none", "formation_energy_with_spin_orbit_eV_per_atom": 0.112, "band_gap_with_spin_orbit_eV": 0.0, "states_at_fermi_level_with_spin_orbit_per_eV_per_atom": 0.56, "dimensions_of_bonding": 3, "is_polar": false, "nearest_neighbours_Å": {"In–Ga": 2.76, "In–Sn": 3.32}, "neighbours": {"In": "1 Ga at 2.76 Å, 4 In (2 at 3.11 and 2 at 3.23 Å) and 4 Sn (1 at 3.32, 2 at 3.45 and 1 at 3.54 Å)", "Ga": "6 In at 2.76 Å [octahedron, angles 85 to 95°]", "Sn": "12 In (3 at 3.32, 6 at 3.45 and 3 at 3.54 Å) [anticuboctahedron]"}, "lowest_mixture_of_other_formulas": [{"formula": "In", "space_group": "Cmce", "share_of_atoms": 0.667, "formation_energy_eV_per_atom": -0.019, "lies_below_the_elements_reference": true, "structure_is_by_analogy": true}, {"formula": "Sn", "share_of_atoms": 0.222}, {"formula": "Ga", "share_of_atoms": 0.111}], "energy_above_that_mixture_meV_per_atom": 125}, "notes_on_the_results": {"notes": ["DFT reaches this structure both by itself and after a learned potential has taken the relaxation's first steps. No distortion of lower symmetry was looked for, except any that an order of spins or orbitals brings, so the crystal may be unstable against one.", "The values with spin–orbit coupling rest on a further run, with no atom moved. All the others leave it out. The coupling's change in the states at the Fermi level is only rough, above all near a band's edge, since its tetrahedra aren't corrected for the bands' curvature.", "No lower state came from starting with parallel or opposed spins."]}, "run_times": {"relaxation_and_ground_state": ["The learned potential PET-MAD, first guess at the structure, which DFT may not use (9 atoms): 14 s on 4 vCPUs (AMD EPYC).", "r²SCAN single point, 8 runs (9 atoms): from 4 s (150 k-points, light settings) to 8 s (150 k-points, spin-polarised, light settings) on 4 vCPUs (AMD EPYC), summing to 46 s.", "r²SCAN single point, 4 runs (18 atoms, spin-polarised, light settings): from 6 s (75 k-points) to 24 s (108 k-points) on 16 vCPUs, summing to 50 s.", "r²SCAN relaxation, 4 runs (9 atoms): from 8 s (180 k-points, 9 steps) to 29 s (189 k-points, 6 steps) on 16 vCPUs, summing to 68 s.", "r²SCAN relaxation (9 atoms, 80 k-points, 6 steps): 8 s on 4 vCPUs (AMD EPYC).", "r²SCAN single point with band energies (9 atoms, 243 k-points, bands at 142 k-points): 12 s on 16 vCPUs (Intel Xeon).", "r²SCAN single point with density of states (9 atoms, 5×5×5 k-mesh, 10×10×10 k-mesh for the density of states): 9 s on 16 vCPUs (Intel Xeon).", "r²SCAN+SOC single point with density of states (9 atoms, 5×5×5 k-mesh, 10×10×10 k-mesh for the density of states): 15 s on 16 vCPUs (AMD EPYC).", "Together these used 46 vCPU-minutes."]}}